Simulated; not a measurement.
{"formula": "Cs3Pu(PO4)2", "space_group": "C2/m", "property": "refractive index and optical absorption", "method": {"name": "r²SCAN by independent particles, moved to HSE06's gap, without excitons, local fields, phonons or spin–orbit coupling", "program": "dft", "known_error": "We have no test on magnets, and in our tests on 54 other crystals with direct gaps over 1.2 eV, it missed the refractive index measured below the gap by 3% on average."}, "notes": ["Spin–orbit coupling, which is left out, splits a partly filled f shell, and may change the gap and this spectrum markedly.", "The onsets share the error of HSE06's gap. We have no test on such magnets, and in our tests on four magnetic dioxides of actinides HSE06 missed the measured gap by 0.3 eV on average.", "Coordinates of k are in the reciprocal axes of the conventional cell.", "The remaining notes are on the crystal's structure and ground state.", "A partly filled 5f shell has several states in r²SCAN, and a calculation can end in one that is up to 0.1 eV per atom above the lowest, with another gap and another ranking of the magnetic orders. An order of the 5f electrons can distort a crystal far more here than it really does: in our tests it strained a cubic one by 3.5%.", "r²SCAN puts the filled 5f levels of plutonium too high and the empty ones too low, so the real gap may be much wider than r²SCAN's, as it was by 1.5 to 2 eV in our tests of three dioxides.", "With spin–orbit coupling a gap in r²SCAN is usually too narrow, so it needn't be nearer the real one than the gap without.", "r²SCAN can choose the wrong magnetic order, or give one to a crystal that really has none."], "caution": "Some of these results are doubtful; see the notes after them.", "values": {"refractive_index_at_long_wavelengths": 1.65, "electronic_permittivity": 2.71, "refractive_index_at_589_nm": 1.66, "refractive_index_at_589_nm_by_polarisation": {"nearly perpendicular to the ab plane": 1.64, "along b": 1.67, "at 7° from a": 1.67}, "birefringence_at_long_wavelengths": 0.024, "birefringence_at_589_nm": 0.026, "abbe_number": 66, "onset_of_direct_absorption_at_1_per_μm_eV": 4.15, "onset_above_band_gap_eV": 0.36, "onset_of_direct_absorption_at_10_per_μm_eV": 6.45, "direct_absorption_at_589_nm_per_μm": 0, "efficiency_of_an_ideal_solar_cell_0.5_μm_thick_by_direct_absorption_percent": 0.0}, "structure": {"cell": {"a": 10.277, "b": 5.879, "c": 8.554, "beta": 90.35}, "sites": [["Cs", "2a", 0, 0, 0], ["Cs", "4i", 0.3271, 0, 0.2353], ["Pu", "2c", 0, 0, 0.5], ["P", "4i", 0.3378, 0, 0.7159], ["O", "4i", 0.2002, 0, 0.6396], ["O", "4i", 0.3265, 0, 0.8932], ["O", "8j", 0.0868, 0.2847, 0.3382]], "relaxed_in": "r²SCAN", "starting_structure": "a calculated one from the Alexandria database"}, "ground_state": {"method": "r²SCAN", "program": "dft", "energy_above_hull_meV_per_atom": 0, "magnetic_order": "ferromagnetic", "kind_of_order_is_decided_in_this_method": false}, "notes_on_the_results": {"notes": ["Every transition is moved up by 2.59 eV, which makes the least direct gap 3.80 eV, as in HSE06. That is also its band gap, to within 0.02 eV.", "The transition across r²SCAN's least direct gap, at the zone-boundary point k = (0.5, 0.5, −0.5), is forbidden or nearly so: its Kane energy 2|p|²/m is under 0.01 eV. No transition at that point up to 3.0 eV higher has a mean Kane energy of 1 eV.", "Direct absorption that is under 1 per μm, but can still matter in a thick piece, begins at the least direct gap of 3.80 eV.", "Some polarisation reaches 1 per μm at 3.92 eV, and each has done so by 5.86 eV. But they don't all reach it at once until 6.02 eV.", "Up to 11 eV, the mean ε₂, smoothed by 0.1 eV, has peaks of 0.96 at 6.7 eV and 0.55 at 8.4 eV.", "The shift exceeds the gap that it corrects, so the strength of the absorption near the edge is uncertain. Where that absorption is strong, the index is uncertain too, even at long wavelengths. In a magnet one shift for all transitions is crude, and those within an ion's own shell, which colour many such crystals, are missing. With Pu, spin–orbit coupling could lower the edge by anything from almost nothing to about 1.2 eV, and no value from this spectrum is corrected for that. If p, d or f levels of Pu form a band edge, spin–orbit coupling mixes them, which can brighten a weak or forbidden transition, though not one that parity forbids, and can shrink the spread between polarisations. r²SCAN misplaces the f levels of Pu, so the transitions from or to them are unreliable.", "The remaining notes are on the crystal's structure and ground state.", "The crystal's relaxation began in space group P-3m1 with 14 atoms in the primitive cell, and didn't keep that symmetry.", "The ground state's moments on plutonium are the spins alone, without the orbital moments that spin–orbit coupling brings. The real moments on plutonium, and their order, may be quite different, or they may vanish.", "The magnetic order is undecided, since the lowest states are too close to rank with confidence."]}, "run_times": {"this_property": ["HSE06 single point with band energies, 2 runs (14 atoms, 30 k-points, bands at 6 k-points, spin-polarised): 5.0 to 5.8 min each on 16 vCPUs (Intel Xeon).", "PBEsol+U single point, 2 runs (14 atoms, 16 k-points, spin-polarised): 14 to 23 s each on 4 vCPUs (Intel Xeon).", "PBEsol+U search for the lowest filling of the orbitals (14 atoms, 16 k-points, spin-polarised, light settings): 93 s on 4 vCPUs (Intel Xeon).", "r²SCAN single point with independent-particle optics, 2 runs (14 atoms, 180 k-points, spin-polarised): 67 s (1 k-point for the optics, 32 empty bands) and 11 min (64 empty bands, k·p interpolation between the k-points) on 16 vCPUs (Intel Xeon).", "Together these used 6.3 vCPU-hours."]}}